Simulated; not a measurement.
{"formula": "C6H8BaN6O8", "space_group": "P-1", "property": "Bader charges", "method": {"name": "r²SCAN+rVV10, with Bader's analysis of the density", "program": "our DFT code", "known_error": "In our tests on over 100 crystals, our DFT code's and VASP's mean charges of an element differed by 0.01 e in the median, and by about 0.3 e at most, in perchlorates, where our DFT code's match a calculation with all the electrons."}, "notes": ["Sites are numbered by element in the order of the structure's list, and are given only where an element's atoms differ by 0.05 e or more.", "A Bader charge is not an oxidation state: in a salt it's usually smaller, and in an alloy it also counts how the atoms share the space.", "Our own script averages the atoms' charges, and gives any maximum of the density on a bond between two like atoms of a non-metal or metalloid to those atoms.", "The remaining notes are on the crystal's structure and ground state.", "The gap in r²SCAN+rVV10 is typically 20 to 30% too narrow, by our tests."], "values": {"mean_charges_e": {"Ba": 1.7, "C": 1.97, "O": -1.27, "N": -1.34, "H": 0.58}, "charges_of_unlike_sites_e": {"C1": 1.93, "C2": 1.94, "C3": 2.02, "C4": 1.96, "C5": 2.01, "C6": 1.96, "H1": 0.55, "H2": 0.54, "H3": 0.64, "H4": 0.62, "H5": 0.62, "H6": 0.63, "H7": 0.53, "H8": 0.53}, "mean_basin_volumes_Å3": {"Ba": 23.9, "C": 3.9, "O": 16.6, "N": 13.3, "H": 2.1}}, "structure": {"cell": {"a": 7.079, "b": 8.578, "c": 9.364, "alpha": 84.45, "beta": 81.58, "gamma": 80.26}, "sites": [["Ba", "2i", 0.1151, 0.2337, 0.5013], ["C", "2i", 0.0578, 0.6924, 0.8119], ["C", "2i", 0.1913, 0.0777, 0.8297], ["C", "2i", 0.2487, 0.517, 0.9714], ["C", "2i", 0.2812, 0.4865, 0.7147], ["C", "2i", 0.3633, 0.887, 0.9901], ["C", "2i", 0.4218, 0.8796, 0.7287], ["O", "2i", 0.0659, 0.1982, 0.8173], ["O", "2i", 0.0712, 0.1896, 0.2007], ["O", "2i", 0.1894, 0.5419, 0.3757], ["O", "2i", 0.2338, 0.9081, 0.4155], ["O", "2i", 0.2942, 0.472, 0.0933], ["O", "2i", 0.3646, 0.4049, 0.6149], ["O", "2i", 0.3959, 0.8334, 0.1131], ["O", "2i", 0.489, 0.1938, 0.375], ["N", "2i", 0.1103, 0.6439, 0.9484], ["N", "2i", 0.1442, 0.6136, 0.6974], ["N", "2i", 0.2265, 0.0153, 0.9671], ["N", "2i", 0.2883, 0.0086, 0.7128], ["N", "2i", 0.3328, 0.4424, 0.8521], ["N", "2i", 0.4612, 0.8232, 0.8676], ["H", "2i", 0.0424, 0.7055, 0.0374], ["H", "2i", 0.1599, 0.0759, 0.0566], ["H", "2i", 0.2275, 0.5384, 0.2715], ["H", "2i", 0.2822, 0.8857, 0.3156], ["H", "2i", 0.3067, 0.5342, 0.4203], ["H", "2i", 0.3388, 0.8632, 0.4716], ["H", "2i", 0.4371, 0.3443, 0.8637], ["H", "2i", 0.4393, 0.2782, 0.1217]], "relaxed_in": "r²SCAN+rVV10", "starting_structure": "a calculated one from the Materials Project"}, "ground_state": {"method": "r²SCAN+rVV10", "program": "our DFT code", "energy_above_hull_meV_per_atom": 9, "magnetic_order": "none"}, "run_times": {"this_property": ["Our DFT code, r²SCAN+rVV10 single point with Bader charges (58 atoms, 72 k-points): 42 s on 16 vCPUs (AMD EPYC)."]}}